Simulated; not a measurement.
{"formula": "AgGaGeS4", "space_group": "I-4", "property": "doping limits", "method": {"name": "r²SCAN supercells of the charged native defects, at one k-point, corrected for their size, and set against HSE06's band edges", "program": "VASP 6.6.1, with our DFT code for the band edges and the permittivity, and pydefect 0.10.1 for the correction", "known_error": "Where two crystals' limits differed by 0.75 eV or more, the one with the lower value had reached the higher measured carrier density in 26 of 26 p-type pairs, mostly against three oxides, and 36 of 47 n-type ones, and in wide gaps the limits can be too hopeful by 0.7 eV or more."}, "notes": ["The limits are from vacancies of Ag, Ga, Ge and S; interstitial Ag, Ga, Ge and S; the antisites S on Ag, S on Ga, S on Ge, Ag on S, Ga on S, Ga on Ag, Ge on Ag, Ge on Ga, Ag on Ga, Ga on Ge and Ge on S. Net charges are in brackets, with any spin. With its electrons paired, each is taken at its usual charges, or, if it has none, at growing charges of both signs, up to one that is too great for it, and beyond 4 only as far as its ions' full charges lead. Unpaired electrons are tried where one of those states has a level for them. A listed state needn't be the defect's stable one anywhere in the gap, and at a high charge may include carriers that the host traps beside it. The supercell has 56 atoms, and its images lie 11.5 Å apart. There, at one mean-value k-point, away from Γ, VASP relaxed 74 defect structures with PBEsol, and then, with r²SCAN, each defect's best at each charge that it held. A relaxation stops, often at its first step in the second functional, once it is predicted to gain under 4 meV more in the first or 8 meV in the second, and that gain is counted. One that runs out of steps may have up to 50 meV left. The size correction (after Kumagai and Oba) uses a static permittivity of 8.4 to 8.8 by axis.", "A limit is the Fermi level at which the first of these native defects costs nothing, and says nothing of whether a dopant dissolves or is shallow.", "The remaining notes are on the crystal's structure and ground state.", "r²SCAN puts Cu's and Ag's filled d levels too high, so such a compound's gap is typically 0.6 to 1.1 eV too narrow, and can close."], "caution": "The crystal's structure or ground state is in some doubt; see the notes after the results.", "structure": {"cell": {"a": 5.737, "c": 9.675}, "sites": [["Ag", "2a", 0, 0, 0], ["Ga", "2b", 0, 0, 0.5], ["Ge", "2c", 0, 0.5, 0.25], ["S", "8g", 0.2187, 0.2435, 0.3646]], "relaxed_in": "r²SCAN", "starting_structure": "a calculated one from the Alexandria database"}, "values": {"host_band_gap_eV": 3.07, "p_type_limit_above_valence_band_eV": 0.75, "n_type_limit_below_conduction_band_eV": 1.02, "growth_for_these_limits": "the best for each doping"}, "ground_state": {"method": "r²SCAN", "program": "our DFT code", "energy_above_hull_meV_per_atom": 0, "magnetic_order": "none"}, "notes_on_the_results": {"notes": ["Aligned by the mean electrostatic potential, HSE06's valence-band top lies 0.52 eV below r²SCAN's, and its conduction-band bottom 0.22 eV above r²SCAN's, whose gap is 2.33 eV with the supercell's settings. The chemical potentials are bounded by the crystal's competing phases, calculated in our DFT code with r²SCAN at 0 K. Any lower form of its own formula is ignored.", "p-type limit: 0.75 eV, counted from the valence-band top into the gap. With the Fermi level there, interstitial Ag (+) costs nothing. This is in the growth that favours p-type doping most, with chemical potentials, counted from the elements at 0 K, of −0.51 eV for Ag, −2.03 eV for Ga, −1.21 eV for Ge and 0.00 eV for S, in equilibrium with elemental S, solid GeS₂ from the Materials Project and solid Ga₂S₃ from the Materials Project.", "In that growth, with the Fermi level at the valence-band top, the formation energies, in the order in which the donors would pin it, are −0.75 eV for interstitial Ag (+), −0.69 eV for Ge on Ga (+), −0.85 eV for Ga on Ag (2+), −0.45 eV for interstitial Ga (3+), 0.03 eV for Ge on Ag (3+), 0.26 eV for Ge on Ag (2+, spin 1/2), 0.30 eV for interstitial Ge (2+), 0.55 eV for interstitial Ge (3+, spin 1/2), 0.76 eV for interstitial Ge (4+), 0.55 eV for the S vacancy (2+), 0.61 eV for interstitial Ga (2+, spin 1/2), 1.17 eV for S on Ga (3+), 2.15 eV for Ga on S (5+), 0.54 eV for Ge on Ag (+), 2.57 eV for Ga on S (4+, spin 1/2), 1.29 eV for S on Ge (2+), 2.02 eV for Ga on S (3+), 0.69 eV for S on Ag (+), 0.86 eV for Ga on Ag (+, spin 1/2), 1.78 eV for S on Ga (2+, spin 1/2), 2.88 eV for Ga on S (2+, spin 1/2), 1.44 eV for Ag on S (+), 1.61 eV for S on Ga (+), 1.62 eV for interstitial Ga (+), 1.66 eV for S on Ge (+, spin 1/2), 1.80 eV for the S vacancy (+, spin 1/2), 1.95 eV for interstitial Ge (+, spin 1/2) and 2.99 eV for Ga on S (+). Where a defect costs more at a greater charge, by these energies it never takes that charge with the Fermi level in the gap. For a lower form of Ga on S (3+) and a lower form of Ga on S (5+) there is only a rough estimate from PBEsol, by which each would pin the Fermi level later. Interstitial Ag (+) has 4 S at 2.54 Å.", "n-type limit: 1.02 eV, counted from the conduction-band bottom into the gap. With the Fermi level there, the Ag vacancy (−) costs nothing. This is in the growth that favours n-type doping most, with chemical potentials, counted from the elements at 0 K, of 0.00 eV for Ag, −1.41 eV for Ga, −0.08 eV for Ge and −0.56 eV for S, in equilibrium with elemental Ag, solid AgGaS₂ from the Materials Project and solid Ag₂GeS₃ from the Materials Project.", "In that growth, with the Fermi level at the conduction-band bottom, the formation energies, in the order in which the acceptors would pin it, are −1.02 eV for the Ag vacancy (−), −0.95 eV for Ga on Ge (−), −1.34 eV for Ag on Ga (2−), −0.73 eV for Ga on Ge (2−, spin 1/2), −0.88 eV for the Ga vacancy (3−), −0.69 eV for Ga on Ge (3−), −0.17 eV for the S vacancy (2−), 0.17 eV for the Ga vacancy (2−, spin 1/2), 0.30 eV for Ag on S (3−), 0.11 eV for Ag on Ga (−, spin 1/2), 0.11 eV for Ge on Ga (−), 0.85 eV for the Ge vacancy (4−), 0.66 eV for Ag on S (2−, spin 1/2), 0.75 eV for Ge on S (2−), 1.13 eV for the Ge vacancy (3−, spin 1/2), 0.38 eV for the S vacancy (−, spin 1/2), 1.44 eV for Ga on S (3−), 0.54 eV for Ag on S (−), 1.10 eV for interstitial S (2−), 1.70 eV for Ga on S (2−, spin 1/2), 0.98 eV for Ge on S (−, spin 1/2), 2.06 eV for interstitial S (−, spin 1/2) and 2.29 eV for Ga on S (−). Where a defect costs more at a greater charge, by these energies it never takes that charge with the Fermi level in the gap. Around the Ag vacancy (−), its 4 nearest S (at first 2.55 Å away) move about 0.15 Å inwards.", "HSE06 often falls short in a gap this wide. DD-RSH-CAM, a hybrid whose exact exchange follows the crystal's screening in r²SCAN, puts the band edges 3.7 eV apart, by our DFT code and without spin–orbit coupling. With its edges in place of HSE06's, the same defects would give a p-type limit of 1.14 eV and an n-type limit of 1.29 eV. In our tests on four oxides and nitrides, published n-type limits lay within about 0.2 eV of DD-RSH-CAM's, and three p-type ones between the two hybrids'.", "S on Ag (3+), S on Ag (2+), Ag on S (3+) and Ag on S (2+) are left out, since each doesn't hold that charge here, and takes electrons from the valence band or from distant atoms. Whether a defect holds a charge was tested only in PBEsol or r²SCAN, so a state that is left out might be held with the Fermi level between r²SCAN's band edge and HSE06's. A hole or an electron in a wide orbital that is made of a band's own states is taken to move with that band's edge from r²SCAN to HSE06. The formation energies above include that change, which is 0.52 eV for S on Ga (2+, spin 1/2).", "The remaining notes are on the crystal's structure and ground state.", "Learned potentials relaxed some other structures of this formula and put them higher, and DFT didn't calculate them, so one may still be lower."]}, "run_times": {"this_property": ["Our DFT code, r²SCAN single point (7 atoms, 4×4×4 k-mesh): 5 s on 4 vCPUs (AMD EPYC).", "Our DFT code, HSE06 single point with band energies (7 atoms, 4×4×4 k-mesh, bands at 3 k-points): 47 s on 16 vCPUs (AMD EPYC).", "Our DFT code, r²SCAN single point with band energies (7 atoms, 5×5×5 k-mesh, bands at 4 k-points): 8 s on 4 vCPUs (AMD EPYC).", "Our DFT code, r²SCAN DFPT Γ-point phonons, permittivity and Born charges with their ground state (7 atoms, 5×5×5 k-mesh, further k-points of its own for the field's response): 24 s on 16 vCPUs (AMD EPYC).", "pydefect, finite-size charge corrections, 125 runs: 2 to 5 s each on 4 vCPUs, summing to 5.3 min.", "Our DFT code, r²SCAN DFPT permittivity and Born charges with their ground state (7 atoms, 5×5×5 k-mesh, further k-points of its own for the field's response): 9 s on 16 vCPUs (AMD EPYC).", "Our DFT code, RPA@r²SCAN dielectric matrix at one q-point with its ground state (7 atoms, 4 k-points, 664 empty bands, 150 eV screening cutoff): 6 s on 16 vCPUs (AMD EPYC).", "Our DFT code, DD-RSH-CAM single point (7 atoms, 4×4×4 k-mesh): 29 s on 16 vCPUs (Intel Xeon).", "Our DFT code, DD-RSH-CAM's screened stand-in single point with band energies (7 atoms, 4×4×4 k-mesh, bands at 3 k-points): 68 s on 16 vCPUs (Intel Xeon).", "Its runs, timed or not, include those on the perfect crystal, and any on an element, but not those behind its hull of competing phases."]}}